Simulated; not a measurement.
{"series": "Guests put into the same voids of amorphous W₂N, in which only the guest changes", "guest": "In", "host": "amorphous W₂N", "what": "One extra In atom, put in turn into each cell's roomiest void and the roomiest that lies 4.5 Å or more from that, and the lowest way that was found out of the place in which it comes to rest. That can be the site of a host atom, which it has pushed away. These are single hops, often uphill or with neighbours moving too, and not a path across the film.", "method": "Plane-wave PAW DFT in our DFT code, in neutral cells at the host's own lattice, with a Gaussian smearing of 0.1 eV and no vibrational terms. r²SCAN relaxed the atoms to about 0.025 eV/Å, and ran climbing-image elastic bands to 0.06, at the one k-point (¼, ¼, ¼) and without the program's default test that a top has only one unstable direction. Its energies are single points with a search for lower electronic states, on a shifted 2×2×2 mesh, with a smooth cutoff centred on 510 eV, and are extrapolated to no smearing. PBEsol and RPBE have the same structures, scaled to the host's volume in that functional, with no relaxation or search of their own, so a very low barrier can come out negative. They start from r²SCAN's state, or for a foreign guest from V to Ni afresh, with a moment on it.", "search": "The learned potential PET-MAD-S 1.6 let the guest fall, up to six times, to any lower state that it found within 2 Å or behind a barrier under 0.3 eV. It then pulled it in up to 16 directions until it rested in a well 2 Å or more away, and relaxed up to six of those paths. r²SCAN ran up to four of the lowest. From r²SCAN's start, another learned potential then made bands to up to 32 points around the guest, and r²SCAN ran up to three of the lowest. Where r²SCAN met a lower start, both searches proposed again from there, for up to six rounds in all. r²SCAN's lowest band from the last start that moves the guest 1.8 Å or more is given, with any that ends in a well preferred.", "definitions": "The solution energy is the cell's with the guest, less the host's and that of an atom of the guest's element. Where the host relaxed to a lower state once the guest was taken out, that state is the reference (host_settled_by_eV). The barrier is the path's top over its start, and the top over the element is the sum of those two. Any settling of the glass along the path counts in its top and end. An element's reference is its crystal, relaxed in each functional: body-centred tetragonal In. A rate is (kT/h) exp(−barrier/kT), with that prefactor assumed, for a guest that is already at the start. It ignores the hop back, and so is no rate of diffusion. Neighbours lie within 0.45 Å of the sum of the two covalent radii. Charges and volumes are Bader's, and are null where the program warned of unstable basins at or beside the guest, and for Be, whose charges proved erratic. Moments are Hirshfeld's, and in a host that is otherwise no magnet a small one on the cell alone may be an artefact. atoms_near lists those within 3.6 Å of the guest, by their x, y and z from it in Å. band is at the one k-point, and gives each image's distance of the guest from its start in Å, and its energy in eV. Of the other bands, an unfinished one was usually stopped as too high, so its top is no saddle, and one to no well ends under 0.05 eV below its top. band's_warnings are the program's own codes. estimated_change_at_a_relaxed_volume_eV comes from the pressures and the bulk modulus, and isn't included in any value.", "lab_check": "This missed its check. It rests on three loose measurements of Cu's activation energy, with a mark of 25% on average. The last probably includes the energy of solution, and our mean top over the element is 58% under it. We found no value that we could use for amorphous Ta–N, Ta–Si–N, Ti–Si–N, W–N or a carbide. In 32 scored cases in metallic glasses the same barrier was on average 53% off, and too low in all. So these single hops' barriers and rates shouldn't be taken for those of long-range diffusion. No solution energy was checked.", "known_errors": "Sites differ, so in nitrides and carbides a case's mean solution energy has a standard error of about 0.24 eV (34% of its typical size), and its mean barrier one of 0.23 eV (18%). In other hosts those are 0.16 eV (26%) and 0.18 eV (16%). A missed path leaves a barrier too high, and a missed site leaves a solution energy too high and usually its barrier too low. A settling of the glass that no run exposed counts as binding, and leaves a solution energy too low. The later rounds of the search lowered the first round's top by over 0.1 eV in 161 of 791 voids. In 5% of hops the motion across the top is chiefly the host's, so the barrier of the guest's own step may differ. In 15 cases, a search twice as hard from another seed moved 90 solution energies by a mean of 0.24 eV (31% of their mean size): 22 down and 14 up by over 0.1 eV, and at worst by 2.0. It moved 88 barriers by a mean of 0.29 eV (22% of their mean size): 22 down and 24 up by over 0.1 eV, and at worst by 2.5. It moved those 15 cases' mean barriers by a mean of 0.16 eV (12% of their mean size). Going from the one k-point to the mesh moved 1309 barriers of voids and vacancies by a mean of 0.05 eV (5% of their mean size), and a 3×3×3 mesh then moved 16 voids' barriers by a mean of 0.02 eV (1% of their mean size). VASP's r²SCAN, on the same structures, differed from 23 barriers by a mean of 0.005 eV (0.5% of their mean size). The test of a top's order left 13 voids' barriers unchanged, 12 of them in metallic glasses. Three more, in trial cells of nitrides, gave no comparison, as the repeat found a lower start. No larger cell was tried.", "the_host": {"cells": "3 periodic cells with no surface, chosen from four or five for a low energy and no strong Bragg peak, though so small a cell can be partly ordered or demixed. Learned potentials quenched them from the melt (PET-MAD-S 1.6 at about 300 K/ps), with springs to keep hot anions from pairing. The learned PET-MAD-S 1.6 annealed each briefly and kept whichever of 520 or more local disturbances, swaps of unlike atoms among them, lowered it, and r²SCAN relaxed it to about zero stress. Such a glass can still settle further, and a deposited film can be more porous, less pure or crystalline.", "atoms_in_a_cell": {"N": 36, "W": 72}, "in_r²SCAN_without_spin": {"density_g_cm3": 16.05, "one_cell's_rough_bulk_modulus_GPa": 280, "states_at_the_Fermi_level_per_eV_and_atom": 0.44, "mean_Bader_charges_e": {"N": -1.51, "W": 0.76}}}, "over_the_voids": {"solution_energy_eV": {"count": 6, "r²SCAN's_range": [-0.21, 2.01], "r²SCAN's_standard_error": 0.33, "methods'_agreement_beyond_0.05_eV": {"on_each_member's_sign": {"agree": 5, "disagree": 1}, "on_each_pair's_order": {"agree": 14, "disagree": 1}}}, "barrier_eV": {"count": 6, "r²SCAN's_range": [1.27], "r²SCAN's_standard_error": 0.36, "methods'_agreement_beyond_0.05_eV": {"on_each_member's_sign": {"agree": 6, "disagree": 0}, "on_each_pair's_order": {"agree": 13, "disagree": 1, "too_close_to_tell": 1}}}, "top_over_the_element_eV": {"count": 6, "r²SCAN's_range": [2.52, 5.52], "r²SCAN's_standard_error": 0.49, "methods'_agreement_beyond_0.05_eV": {"on_each_member's_sign": {"agree": 6, "disagree": 0}, "on_each_pair's_order": {"agree": 14, "disagree": 1}}}}, "voids": [{"cell": 1, "solution_energy_eV": {"r²SCAN": 0.79, "PBEsol": 0.24, "RPBE": 0.98}, "barrier_eV": {"r²SCAN": 2.99, "PBEsol": 3.06, "RPBE": 2.46}, "top_over_the_element_eV": {"r²SCAN": 3.78, "PBEsol": 3.31, "RPBE": 3.44}, "end_over_start_eV": {"r²SCAN": 2.54, "PBEsol": 2.59, "RPBE": 2.11}, "log10_of_the_hop's_rate_per_s": {"100 °C": {"r²SCAN": -27.5, "PBEsol": -28.5, "RPBE": -20.3, "spread": 8.2}, "400 °C": {"r²SCAN": -9.3, "PBEsol": -9.8, "RPBE": -5.3, "spread": 4.5}}, "in_r²SCAN": {"start's_distance_from_the_void_Å": 0.2, "at_the_start": {"neighbours": {"N": {"count": 3, "shortest_Å": 2.21, "mean_Å": 2.25}, "W": {"count": 8, "shortest_Å": 2.71, "mean_Å": 3.01}}, "charge_e": 1.07, "volume_Å³": 14.2, "moment_μB": 0.0}, "host_atoms_displaced_over_1_Å_at_the_start": {"N": 1, "W": 1}, "rise_in_the_cell's_pressure_on_insertion_GPa": 2.0, "estimated_change_at_a_relaxed_volume_eV": {"solution_energy": -0.07, "barrier": -0.39}, "at_the_top": {"neighbours": {"N": {"count": 2, "shortest_Å": 2.04, "mean_Å": 2.29}, "W": {"count": 6, "shortest_Å": 2.49, "mean_Å": 2.85}}, "charge_e": 0.77, "volume_Å³": 16.1, "moment_μB": 0.0}, "moving_most_across_the_top": "the guest", "at_the_end": {"neighbours": {"N": {"count": 4, "shortest_Å": 2.12, "mean_Å": 2.31}, "W": {"count": 8, "shortest_Å": 2.63, "mean_Å": 2.97}}, "charge_e": 0.87, "volume_Å³": 14.4, "moment_μB": 0.0}, "jump_Å": 3.33, "neighbours_left_behind": 8, "other_atoms_that_moved_over_1_Å": [], "band": [[0.0, 0.0], [0.1, 0.16], [0.2, 0.28], [0.7, 0.85], [1.2, 1.79], [1.8, 2.78], [2.3, 3.05], [2.7, 2.88], [3.2, 2.65], [3.3, 2.58]], "other_bands'_tops_eV": ["3.25", "3.43 (unfinished)", "3.59 (unfinished)", "4.23 (unfinished)"], "proposed_paths_that_gave_no_band": 2, "moved_with_spin": false, "rise_in_the_cell's_pressure_from_start_to_top_GPa": 3.34}}, {"cell": 1, "doubts": ["Some of these results are doubtful; see the notes after them."], "barrier_eV": {"PBEsol": 3.48, "RPBE": 3.3}, "end_over_start_eV": {"PBEsol": 2.69}, "log10_of_the_hop's_rate_per_s": {"100 °C": {"r²SCAN": -33.8, "PBEsol": -34.2, "RPBE": -31.7, "spread": 2.5}, "400 °C": {"r²SCAN": -12.7, "PBEsol": -12.9, "RPBE": -11.6, "spread": 1.3}}, "in_r²SCAN": {"start's_distance_from_the_void_Å": 0.9, "at_the_start": {"neighbours": {"N": {"count": 1, "shortest_Å": 2.48, "mean_Å": 2.48}, "W": {"count": 8, "shortest_Å": 2.73, "mean_Å": 2.96}}, "charge_e": 0.38, "volume_Å³": 18.0, "moment_μB": 0.0}, "host_atoms_displaced_over_1_Å_at_the_start": {"N": 2, "W": 1}, "rise_in_the_cell's_pressure_on_insertion_GPa": 2.25, "estimated_change_at_a_relaxed_volume_eV": {"solution_energy": -0.08, "barrier": -0.17}, "at_the_top": {"neighbours": {"N": {"count": 3, "shortest_Å": 2.15, "mean_Å": 2.3}, "W": {"count": 7, "shortest_Å": 2.63, "mean_Å": 2.98}}, "charge_e": 0.83, "volume_Å³": 15.5, "moment_μB": 0.0}, "moving_most_across_the_top": "N, 3.0 Å from the guest", "at_the_end": {"neighbours": {"N": {"count": 3, "shortest_Å": 2.11, "mean_Å": 2.28}, "W": {"count": 8, "shortest_Å": 2.66, "mean_Å": 3.0}}, "charge_e": 0.77, "volume_Å³": 15.8, "moment_μB": 0.0}, "jump_Å": 2.16, "neighbours_left_behind": 4, "other_atoms_that_moved_over_1_Å": ["N 1.8"], "band": [[0.0, 0.0], [0.3, 0.24], [1.0, 1.22], [1.5, 2.03], [1.9, 2.32], [2.2, 2.93], [2.3, 3.36], [2.4, 2.84], [2.3, 2.72], [2.2, 2.6]], "other_bands'_tops_eV": ["2.23 (to no well)", "3.85 (unfinished)", "3.90 (unfinished)"], "moved_with_spin": false, "rise_in_the_cell's_pressure_from_start_to_top_GPa": 1.73}, "notes_on_the_results": {"doubts": ["The motion across the top is chiefly that of other atoms, so the barrier of the hopping atom's own step may differ."]}}, {"cell": 2, "doubts": ["Some of these results are doubtful; see the notes after them."], "solution_energy_eV": {"r²SCAN": -0.21, "PBEsol": -0.51, "RPBE": 0.06}, "barrier_eV": {"r²SCAN": 3.14, "PBEsol": 2.95, "RPBE": 2.79}, "top_over_the_element_eV": {"r²SCAN": 2.93, "PBEsol": 2.44, "RPBE": 2.85}, "end_over_start_eV": {"r²SCAN": 2.64, "PBEsol": 2.7, "RPBE": 2.54}, "log10_of_the_hop's_rate_per_s": {"100 °C": {"r²SCAN": -29.5, "PBEsol": -27.0, "RPBE": -24.8, "spread": 4.7}, "400 °C": {"r²SCAN": -10.4, "PBEsol": -9.0, "RPBE": -7.7, "spread": 2.7}}, "host_settled_by_eV": {"r²SCAN": 1.08}, "in_r²SCAN": {"start's_distance_from_the_void_Å": 0.7, "at_the_start": {"neighbours": {"N": {"count": 1, "shortest_Å": 2.35, "mean_Å": 2.35}, "W": {"count": 9, "shortest_Å": 2.76, "mean_Å": 3.1}}, "charge_e": 0.45, "volume_Å³": 17.3, "moment_μB": 0.0}, "host_atoms_displaced_over_1_Å_at_the_start": {"N": 6, "W": 1}, "rise_in_the_cell's_pressure_on_insertion_GPa": 1.41, "estimated_change_at_a_relaxed_volume_eV": {"solution_energy": -0.12, "barrier": -0.14}, "at_the_top": {"neighbours": {"N": {"count": 1, "shortest_Å": 2.46, "mean_Å": 2.46}, "W": {"count": 8, "shortest_Å": 2.75, "mean_Å": 3.07}}, "charge_e": 0.68, "volume_Å³": 18.6, "moment_μB": 0.0}, "moving_most_across_the_top": "the guest", "at_the_end": {"neighbours": {"N": {"count": 3, "shortest_Å": 2.2, "mean_Å": 2.31}, "W": {"count": 8, "shortest_Å": 2.77, "mean_Å": 3.14}}, "charge_e": 0.99, "volume_Å³": 15.9, "moment_μB": 0.0}, "jump_Å": 3.32, "neighbours_left_behind": 6, "other_atoms_that_moved_over_1_Å": ["W 3.3", "N 2.4", "N 1.4", "W 1.0"], "band": [[0.0, 0.0], [0.2, 0.38], [0.5, 1.64], [0.5, 1.17], [0.5, 1.4], [0.5, 2.14], [0.6, 2.5], [0.6, 2.29], [1.9, 2.97], [3.1, 2.71], [3.3, 2.58]], "other_bands'_tops_eV": ["3.24", "5.41 (unfinished)", "6.16 (unfinished)"], "moved_with_spin": false, "rise_in_the_cell's_pressure_from_start_to_top_GPa": 1.08}, "notes_on_the_results": {"doubts": ["The host settled by 1.1 eV around this guest, so its cell is no longer quite the one that other guests met."]}}, {"cell": 2, "solution_energy_eV": {"r²SCAN": 2.01, "PBEsol": 2.18, "RPBE": 2.04}, "barrier_eV": {"PBEsol": 3.74, "RPBE": 3.53}, "top_over_the_element_eV": {"r²SCAN": 5.52, "PBEsol": 5.92, "RPBE": 5.57}, "end_over_start_eV": {"PBEsol": 2.14, "RPBE": 2.1}, "log10_of_the_hop's_rate_per_s": {"100 °C": {"r²SCAN": -34.4, "PBEsol": -37.7, "RPBE": -34.9, "spread": 3.3}, "400 °C": {"r²SCAN": -13.1, "PBEsol": -14.9, "RPBE": -13.3, "spread": 1.8}}, "in_r²SCAN": {"start's_distance_from_the_void_Å": 1.6, "at_the_start": {"neighbours": {"N": {"count": 2, "shortest_Å": 2.41, "mean_Å": 2.44}, "W": {"count": 8, "shortest_Å": 2.61, "mean_Å": 2.91}}, "charge_e": 0.51, "volume_Å³": 15.7, "moment_μB": 0.0}, "host_atoms_displaced_over_1_Å_at_the_start": {"N": 4, "W": 1}, "rise_in_the_cell's_pressure_on_insertion_GPa": 6.03, "estimated_change_at_a_relaxed_volume_eV": {"solution_energy": -0.59, "barrier": -0.03}, "at_the_top": {"neighbours": {"N": {"count": 3, "shortest_Å": 2.23, "mean_Å": 2.35}, "W": {"count": 7, "shortest_Å": 2.51, "mean_Å": 2.97}}, "charge_e": 0.83, "volume_Å³": 15.3, "moment_μB": 0.0}, "moving_most_across_the_top": "the guest", "at_the_end": {"neighbours": {"N": {"count": 4, "shortest_Å": 2.14, "mean_Å": 2.32}, "W": {"count": 9, "shortest_Å": 2.65, "mean_Å": 2.97}}, "charge_e": 0.78, "volume_Å³": 14.1, "moment_μB": 0.0}, "jump_Å": 2.4, "neighbours_left_behind": 6, "other_atoms_that_moved_over_1_Å": ["W 2.9", "N 1.1"], "band": [[0.0, 0.0], [0.8, 0.92], [1.1, 1.15], [0.9, 1.96], [1.2, 3.39], [2.3, 2.77], [2.4, 1.95]], "other_bands'_tops_eV": ["3.44", "3.54", "3.69 (unfinished)"], "moved_with_spin": false, "rise_in_the_cell's_pressure_from_start_to_top_GPa": 0.17}}, {"cell": 3, "took_the_site_of_a_host_atom": "W", "solution_energy_eV": {"r²SCAN": 1.62, "PBEsol": 1.38, "RPBE": 1.97}, "barrier_eV": {"r²SCAN": 2.14, "PBEsol": 1.72, "RPBE": 2.06}, "top_over_the_element_eV": {"r²SCAN": 3.76, "PBEsol": 3.1, "RPBE": 4.02}, "end_over_start_eV": {"r²SCAN": 1.71, "PBEsol": 1.35, "RPBE": 1.72}, "log10_of_the_hop's_rate_per_s": {"100 °C": {"r²SCAN": -16.1, "PBEsol": -10.3, "RPBE": -14.9, "spread": 5.8}, "400 °C": {"r²SCAN": -2.9, "PBEsol": 0.3, "RPBE": -2.3, "spread": 3.2}}, "in_r²SCAN": {"start's_distance_from_the_void_Å": 1.8, "at_the_start": {"neighbours": {"N": {"count": 1, "shortest_Å": 2.41, "mean_Å": 2.41}, "W": {"count": 6, "shortest_Å": 2.78, "mean_Å": 2.96}}, "charge_e": 0.43, "volume_Å³": 18.7, "moment_μB": 0.0, "atoms_near": "N 0.44 -1.55 -1.79; W 2.26 0.73 1.44; W -2.16 1.33 -1.22; N -2.30 1.28 1.16; W -1.72 -1.71 -1.56; N 0.78 2.10 1.91; W 0.60 -0.80 2.93; W 1.37 -0.06 -2.77; W 0.23 2.37 -2.02; N -0.80 -3.18 -0.54; N -3.19 -0.52 -0.93; W -2.22 -0.37 2.68; W -1.05 2.06 2.68; W 2.98 1.59 -1.07; W 0.26 -3.22 1.48; N 3.57 -0.19 0.05; N -0.99 -2.07 2.76; W 2.89 -2.07 0.48"}, "host_atoms_displaced_over_1_Å_at_the_start": {"N": 4, "W": 2}, "rise_in_the_cell's_pressure_on_insertion_GPa": 2.9, "estimated_change_at_a_relaxed_volume_eV": {"solution_energy": -0.14, "barrier": 0.05}, "at_the_top": {"neighbours": {"W": {"count": 7, "shortest_Å": 2.68, "mean_Å": 2.97}}, "charge_e": 0.21, "volume_Å³": 19.9, "moment_μB": 0.0}, "moving_most_across_the_top": "N, 3.0 Å from the guest", "at_the_end": {"neighbours": {"W": {"count": 9, "shortest_Å": 2.7, "mean_Å": 3.04}}, "charge_e": -0.04, "volume_Å³": 20.9, "moment_μB": 0.0}, "jump_Å": 2.97, "neighbours_left_behind": 6, "other_atoms_that_moved_over_1_Å": ["N 2.1", "W 1.7", "N 1.3", "N 1.2", "W 1.1"], "band": [[0.0, 0.0], [0.3, 0.4], [0.5, 0.91], [0.6, 1.66], [0.4, 1.24], [0.6, 1.17], [1.9, 1.49], [2.2, 1.69], [2.3, 2.14], [2.5, 1.9], [3.0, 1.76]], "moved_with_spin": false, "rise_in_the_cell's_pressure_from_start_to_top_GPa": -0.56}}, {"cell": 3, "doubts": ["Some of these results are doubtful; see the notes after them."], "barrier_eV": {"r²SCAN": 1.27, "PBEsol": 1.38, "RPBE": 1.06}, "end_over_start_eV": {"r²SCAN": 0.4, "PBEsol": 0.62, "RPBE": 0.23}, "log10_of_the_hop's_rate_per_s": {"100 °C": {"r²SCAN": -4.3, "PBEsol": -5.8, "RPBE": -1.4, "spread": 4.4}, "400 °C": {"r²SCAN": 3.6, "PBEsol": 2.8, "RPBE": 5.2, "spread": 2.4}}, "host_settled_by_eV": {"r²SCAN": 1.56}, "in_r²SCAN": {"start's_distance_from_the_void_Å": 1.7, "at_the_start": {"neighbours": {"N": {"count": 1, "shortest_Å": 2.54, "mean_Å": 2.54}, "W": {"count": 9, "shortest_Å": 2.69, "mean_Å": 2.99}}, "charge_e": 0.33, "volume_Å³": 17.2, "moment_μB": 0.0}, "host_atoms_displaced_over_1_Å_at_the_start": {"N": 7, "W": 3}, "rise_in_the_cell's_pressure_on_insertion_GPa": 1.52, "estimated_change_at_a_relaxed_volume_eV": {"solution_energy": -0.02, "barrier": -0.14}, "at_the_top": {"neighbours": {"N": {"count": 1, "shortest_Å": 2.5, "mean_Å": 2.5}, "W": {"count": 8, "shortest_Å": 2.74, "mean_Å": 2.96}}, "charge_e": 0.26, "volume_Å³": 18.3, "moment_μB": 0.0}, "moving_most_across_the_top": "N, 2.5 Å from the guest", "at_the_end": {"neighbours": {"N": {"count": 1, "shortest_Å": 2.43, "mean_Å": 2.43}, "W": {"count": 9, "shortest_Å": 2.59, "mean_Å": 2.97}}, "charge_e": 0.33, "volume_Å³": 17.4, "moment_μB": 0.0}, "jump_Å": 3.12, "neighbours_left_behind": 7, "other_atoms_that_moved_over_1_Å": ["N 2.6", "W 1.1"], "band": [[0.0, 0.0], [0.3, 0.51], [0.4, 1.17], [0.2, -0.02], [0.2, -0.07], [0.1, 0.32], [0.7, 0.44], [1.8, 0.67], [2.6, 0.3], [3.1, 0.4], [3.1, 0.35]], "band's_warnings": ["neb_end_point"], "other_bands'_tops_eV": ["1.95 (unfinished)", "2.16 (unfinished)", "3.94 (unfinished)", "4.08 (unfinished)"], "moved_with_spin": false, "rise_in_the_cell's_pressure_from_start_to_top_GPa": 2.06}, "notes_on_the_results": {"doubts": ["The motion across the top is chiefly that of other atoms, so the barrier of the hopping atom's own step may differ.", "The host settled by 1.6 eV around this guest, so its cell is no longer quite the one that other guests met."]}}], "run_times": ["a search for paths on the learned potential PET-MAD-S 1.6 (109 atoms): 8,698 s on 16 vCPUs (AMD EPYC).", "r²SCAN relaxations and elastic bands in our DFT code, for a guest in a void, 18 runs (109 atoms): 31 to 148 s each on one H200.", "searches for saddles and their ends with a learned potential, and not DFT, 12 runs (109 atoms): 9 to 94 s each on one shared H100.", "a search for paths on the learned potential PET-MAD-S 1.6, 4 runs (109 atoms): 1,381 to 1,866 s each on 4 vCPUs (AMD EPYC).", "searches for lower electronic states, and single points in r²SCAN, PBEsol and RPBE, in our DFT code, 2 runs (109 atoms): 1,691 to 1,781 s each on 16 vCPUs (AMD EPYC).", "searches for lower electronic states, and single points in r²SCAN, PBEsol and RPBE, in our DFT code, 5 runs (108 to 109 atoms): 32 to 88 s each on one H200.", "r²SCAN relaxations and elastic bands in our DFT code, for a guest in a void, 2 runs (109 atoms): 28 to 49 s each on one H100.", "searches for lower electronic states, and single points in r²SCAN, PBEsol and RPBE, in our DFT code, 4 runs (108 to 109 atoms): 35 to 92 s each on one H100.", "r²SCAN relaxation of an element's crystal in our DFT code (1 atoms): 19 s on 8 vCPUs (AMD EPYC).", "PBEsol relaxation of an element's crystal in our DFT code (1 atoms): 16 s on 8 vCPUs (AMD EPYC).", "RPBE relaxation of an element's crystal in our DFT code (1 atoms): 20 s on 8 vCPUs (AMD EPYC)."]}